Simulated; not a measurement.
{"series": "A free film of tetragonal (P4₂/nmc) ZrO2 with (112) faces, 8 layers of cations thick, at its crystal's own lattice, with n × (NH3 taken up) on each face of the cell", "what_changes": "the number n", "about": "These values are gathered from the members' own records, and the series may have further members that aren't given here. A pair of members is compared in the methods that have both. The methods disagree on it if two put it in opposite orders, each by more than any stated margin, and it's otherwise too close to tell if one is within that margin. Signs are counted likewise. A percentage is null where the mean size is within the margin. Agreement between methods doesn't show that they're right.", "quantities": [{"quantity": "the mean surface energy of its two faces, against free NH3 at 0 K, in J/m²", "methods_and_checks": ["Single points, in VASP unless another code is named, on r²SCAN+rVV10 structures that the learned potential PET-MAD searched, at 0 K with static nuclei. One-shot HSE06 is HSE06's energy and levels on r²SCAN+rVV10's orbitals, without self-consistency. r²SCAN+rVV10's adsorption energies of water, with no vibrations, against 10 heats measured on oxides' powders: 39% off on average (our mark is 25%), and 10 are too large in size; the changes between them are 59% off (mark 50%), and 26 of 33 go the right way. This missed our marks. r²SCAN+rVV10's adsorption energies of water and ammonia, with no vibrations, against 6 from thermal desorption off single faces of TiO2 and MgO: 24% off on average (our mark is 25%), and 5 are too large in size; the changes between them are 40% off (mark 50%), and 6 of 6 go the right way. This met our marks. r²SCAN+rVV10's surface energies with water, against 7 measured on powders: 62% off on average (our mark is 25%), and 0 are too large in size; the changes between them are 92% off (mark 50%), and 13 of 17 go the right way. This missed our marks. A search with twice the effort, from another seed, found a lower form, by over 0.02 J/m², in 3 of 34 films with an ending or moved ions that keep their phase. The largest gain was 0.09 J/m², or 8% of their mean surface energy. The records give the forms so found, but a film with no such start may have missed as much."], "members": [{"member": "n = 1", "note": "A film that we count as having left this phase is 0.06 J/m² lower in r²SCAN+rVV10. The bare film that its change counts from is only metastable, 0.11 J/m² over one that has left the phase, in r²SCAN+rVV10.", "r²SCAN+rVV10": 1.238, "r²SCAN": 1.04, "PBEsol": 0.948, "LDA": 1.077, "one-shot HSE06": 0.923}, {"member": "n = 3", "note": "A film that we count as having left this phase is 0.19 J/m² lower in r²SCAN+rVV10. Any faces with which it leaves its phase are passed over, so its faces needn't be those that it has at other thicknesses. The bare film that its change counts from is only metastable, 0.11 J/m² over one that has left the phase, in r²SCAN+rVV10. Some of its molecules are on no cation, and its levels depend on how those are turned, so they aren't compared.", "r²SCAN+rVV10": 0.419, "r²SCAN": 0.379, "PBEsol": 0.296, "LDA": 0.097, "one-shot HSE06": 0.425}], "agreement": {"margin": 0.02, "all methods": {"on_each_member's_sign": {"agree": 2, "disagree": 0}, "on_each_pair's_order": {"agree": 1, "disagree": 0}}, "r²SCAN against r²SCAN+rVV10": {"on_each_member's_sign": {"agree": 2, "disagree": 0}, "on_each_pair's_order": {"agree": 1, "disagree": 0}, "mean_difference": -0.119, "mean_absolute_difference_as_percent_of_the_mean_size": 14.4, "mean_absolute_difference_in_changes_between_members_as_percent_of_their_mean_size": 19.3}, "PBEsol against r²SCAN+rVV10": {"on_each_member's_sign": {"agree": 2, "disagree": 0}, "on_each_pair's_order": {"agree": 1, "disagree": 0}, "mean_difference": -0.207, "mean_absolute_difference_as_percent_of_the_mean_size": 24.9, "mean_absolute_difference_in_changes_between_members_as_percent_of_their_mean_size": 20.4}, "LDA against r²SCAN+rVV10": {"on_each_member's_sign": {"agree": 2, "disagree": 0}, "on_each_pair's_order": {"agree": 1, "disagree": 0}, "mean_difference": -0.241, "mean_absolute_difference_as_percent_of_the_mean_size": 29.1, "mean_absolute_difference_in_changes_between_members_as_percent_of_their_mean_size": 19.7}, "one-shot HSE06 against r²SCAN+rVV10": {"on_each_member's_sign": {"agree": 2, "disagree": 0}, "on_each_pair's_order": {"agree": 1, "disagree": 0}, "mean_difference": -0.154, "mean_absolute_difference_as_percent_of_the_mean_size": 19.4, "mean_absolute_difference_in_changes_between_members_as_percent_of_their_mean_size": 39.2}}}, {"quantity": "the film's energy over the compound's usual crystal, against free NH3 at 0 K, in meV per cation", "methods_and_checks": ["Single points, in VASP unless another code is named, on r²SCAN+rVV10 structures that the learned potential PET-MAD searched, at 0 K with static nuclei. One-shot HSE06 is HSE06's energy and levels on r²SCAN+rVV10's orbitals, without self-consistency. r²SCAN+rVV10's adsorption energies of water, with no vibrations, against 10 heats measured on oxides' powders: 39% off on average (our mark is 25%), and 10 are too large in size; the changes between them are 59% off (mark 50%), and 26 of 33 go the right way. This missed our marks. r²SCAN+rVV10's adsorption energies of water and ammonia, with no vibrations, against 6 from thermal desorption off single faces of TiO2 and MgO: 24% off on average (our mark is 25%), and 5 are too large in size; the changes between them are 40% off (mark 50%), and 6 of 6 go the right way. This met our marks. r²SCAN+rVV10's surface energies with water, against 7 measured on powders: 62% off on average (our mark is 25%), and 0 are too large in size; the changes between them are 92% off (mark 50%), and 13 of 17 go the right way. This missed our marks. A search with twice the effort, from another seed, found a lower form, by over 0.02 J/m², in 3 of 34 films with an ending or moved ions that keep their phase. The largest gain was 0.09 J/m², or 8% of their mean surface energy. The records give the forms so found, but a film with no such start may have missed as much."], "members": [{"member": "n = 1", "note": "A film that we count as having left this phase is 0.06 J/m² lower in r²SCAN+rVV10. The bare film that its change counts from is only metastable, 0.11 J/m² over one that has left the phase, in r²SCAN+rVV10.", "r²SCAN+rVV10": 418.0, "r²SCAN": 380.0, "PBEsol": 352.1, "LDA": 365.4, "one-shot HSE06": 363.0}, {"member": "n = 3", "note": "A film that we count as having left this phase is 0.19 J/m² lower in r²SCAN+rVV10. Any faces with which it leaves its phase are passed over, so its faces needn't be those that it has at other thicknesses. The bare film that its change counts from is only metastable, 0.11 J/m² over one that has left the phase, in r²SCAN+rVV10. Some of its molecules are on no cation, and its levels depend on how those are turned, so they aren't compared.", "r²SCAN+rVV10": 181.8, "r²SCAN": 189.2, "PBEsol": 164.1, "LDA": 82.6, "one-shot HSE06": 219.2}], "agreement": {"margin": 3.0, "all methods": {"on_each_member's_sign": {"agree": 2, "disagree": 0}, "on_each_pair's_order": {"agree": 1, "disagree": 0}}, "r²SCAN against r²SCAN+rVV10": {"on_each_member's_sign": {"agree": 2, "disagree": 0}, "on_each_pair's_order": {"agree": 1, "disagree": 0}, "mean_difference": -15.3, "mean_absolute_difference_as_percent_of_the_mean_size": 7.6, "mean_absolute_difference_in_changes_between_members_as_percent_of_their_mean_size": 19.2}, "PBEsol against r²SCAN+rVV10": {"on_each_member's_sign": {"agree": 2, "disagree": 0}, "on_each_pair's_order": {"agree": 1, "disagree": 0}, "mean_difference": -41.8, "mean_absolute_difference_as_percent_of_the_mean_size": 13.9, "mean_absolute_difference_in_changes_between_members_as_percent_of_their_mean_size": 20.4}, "LDA against r²SCAN+rVV10": {"on_each_member's_sign": {"agree": 2, "disagree": 0}, "on_each_pair's_order": {"agree": 1, "disagree": 0}, "mean_difference": -75.9, "mean_absolute_difference_as_percent_of_the_mean_size": 25.3, "mean_absolute_difference_in_changes_between_members_as_percent_of_their_mean_size": 19.7}, "one-shot HSE06 against r²SCAN+rVV10": {"on_each_member's_sign": {"agree": 2, "disagree": 0}, "on_each_pair's_order": {"agree": 1, "disagree": 0}, "mean_difference": -8.8, "mean_absolute_difference_as_percent_of_the_mean_size": 15.4, "mean_absolute_difference_in_changes_between_members_as_percent_of_their_mean_size": 39.1}}}, {"quantity": "the energy of the change from the bare film, against free NH3 at 0 K, in eV for each (NH3 taken up)", "methods_and_checks": ["Single points, in VASP unless another code is named, on r²SCAN+rVV10 structures that the learned potential PET-MAD searched, at 0 K with static nuclei. One-shot HSE06 is HSE06's energy and levels on r²SCAN+rVV10's orbitals, without self-consistency. r²SCAN+rVV10's adsorption energies of water, with no vibrations, against 10 heats measured on oxides' powders: 39% off on average (our mark is 25%), and 10 are too large in size; the changes between them are 59% off (mark 50%), and 26 of 33 go the right way. This missed our marks. r²SCAN+rVV10's adsorption energies of water and ammonia, with no vibrations, against 6 from thermal desorption off single faces of TiO2 and MgO: 24% off on average (our mark is 25%), and 5 are too large in size; the changes between them are 40% off (mark 50%), and 6 of 6 go the right way. This met our marks. r²SCAN+rVV10's surface energies with water, against 7 measured on powders: 62% off on average (our mark is 25%), and 0 are too large in size; the changes between them are 92% off (mark 50%), and 13 of 17 go the right way. This missed our marks. A search with twice the effort, from another seed, found a lower form, by over 0.02 J/m², in 3 of 34 films with an ending or moved ions that keep their phase. The largest gain was 0.09 J/m², or 8% of their mean surface energy. The records give the forms so found, but a film with no such start may have missed as much."], "members": [{"member": "n = 1", "note": "A film that we count as having left this phase is 0.06 J/m² lower in r²SCAN+rVV10. The bare film that its change counts from is only metastable, 0.11 J/m² over one that has left the phase, in r²SCAN+rVV10.", "r²SCAN+rVV10": -1.549, "r²SCAN": -1.421, "PBEsol": -1.425, "LDA": -1.755, "one-shot HSE06": -1.407}, {"member": "n = 3", "note": "A film that we count as having left this phase is 0.19 J/m² lower in r²SCAN+rVV10. Any faces with which it leaves its phase are passed over, so its faces needn't be those that it has at other thicknesses. The bare film that its change counts from is only metastable, 0.11 J/m² over one that has left the phase, in r²SCAN+rVV10. Some of its molecules are on no cation, and its levels depend on how those are turned, so they aren't compared.", "r²SCAN+rVV10": -1.146, "r²SCAN": -0.982, "PBEsol": -0.976, "LDA": -1.339, "one-shot HSE06": -0.853}], "agreement": {"margin": 0.03, "all methods": {"on_each_member's_sign": {"agree": 2, "disagree": 0}, "on_each_pair's_order": {"agree": 1, "disagree": 0}}, "r²SCAN against r²SCAN+rVV10": {"on_each_member's_sign": {"agree": 2, "disagree": 0}, "on_each_pair's_order": {"agree": 1, "disagree": 0}, "mean_difference": 0.146, "mean_absolute_difference_as_percent_of_the_mean_size": 10.8, "mean_absolute_difference_in_changes_between_members_as_percent_of_their_mean_size": 8.9}, "PBEsol against r²SCAN+rVV10": {"on_each_member's_sign": {"agree": 2, "disagree": 0}, "on_each_pair's_order": {"agree": 1, "disagree": 0}, "mean_difference": 0.147, "mean_absolute_difference_as_percent_of_the_mean_size": 10.9, "mean_absolute_difference_in_changes_between_members_as_percent_of_their_mean_size": 11.4}, "LDA against r²SCAN+rVV10": {"on_each_member's_sign": {"agree": 2, "disagree": 0}, "on_each_pair's_order": {"agree": 1, "disagree": 0}, "mean_difference": -0.2, "mean_absolute_difference_as_percent_of_the_mean_size": 14.8, "mean_absolute_difference_in_changes_between_members_as_percent_of_their_mean_size": 3.2}, "one-shot HSE06 against r²SCAN+rVV10": {"on_each_member's_sign": {"agree": 2, "disagree": 0}, "on_each_pair's_order": {"agree": 1, "disagree": 0}, "mean_difference": 0.217, "mean_absolute_difference_as_percent_of_the_mean_size": 16.1, "mean_absolute_difference_in_changes_between_members_as_percent_of_their_mean_size": 37.5}}}, {"quantity": "the mean surface stress, in N/m", "methods_and_checks": ["Single points, in VASP unless another code is named, on r²SCAN+rVV10 structures that the learned potential PET-MAD searched, at 0 K with static nuclei. One-shot HSE06 is HSE06's energy and levels on r²SCAN+rVV10's orbitals, without self-consistency. It hasn't been checked against measurements. A search with twice the effort, from another seed, found a lower form, by over 0.02 J/m², in 3 of 34 films with an ending or moved ions that keep their phase. The largest gain was 0.09 J/m², or 8% of their mean surface energy. The records give the forms so found, but a film with no such start may have missed as much."], "members": [{"member": "n = 1", "note": "A film that we count as having left this phase is 0.06 J/m² lower in r²SCAN+rVV10. The bare film that its change counts from is only metastable, 0.11 J/m² over one that has left the phase, in r²SCAN+rVV10.", "r²SCAN+rVV10": 0.48}, {"member": "n = 3", "note": "A film that we count as having left this phase is 0.19 J/m² lower in r²SCAN+rVV10. Any faces with which it leaves its phase are passed over, so its faces needn't be those that it has at other thicknesses. The bare film that its change counts from is only metastable, 0.11 J/m² over one that has left the phase, in r²SCAN+rVV10. Some of its molecules are on no cation, and its levels depend on how those are turned, so they aren't compared.", "r²SCAN+rVV10": 0.6}]}]}